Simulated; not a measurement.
{"formula": "Gd6MoO12", "space_group": "R-3", "property": "lattice thermal conductivity", "of": {"temperature_K": 600}, "method": {"name": "the phonons' Boltzmann equation with three-phonon, four-phonon and isotope scattering but none by spins, and wave-like tunnelling between branches, on forces from r²SCAN", "program": "The DFT code, phono3py 4.13 and FourPhonon 1.3, with our own scripts for the force constants", "known_error": "In our test of r²SCAN near 300 K on 7 crystals with such strongly damped phonons, it was typically a factor of 1.4 from the measured value, and mostly too low. None of those was a metal or a magnet, or held hydrogen."}, "notes": ["The crystal is taken as perfectly ordered, and any mixing of its elements on one kind of site, as in a solid solution, would usually lower the conductivity, and greatly if their masses differ widely.", "The conductivity is a mean over directions, for the perfect lattice as it is at 0 K, whether or not that survives to this temperature.", "The force constants were fitted to the forces in 74 randomly displaced supercells, with Born charges found by perturbation theory with PBEsol+U, on the crystal as relaxed in that, with a U of 4.38 eV on Mo.", "The forces are those of the antiferromagnetic state that was calculated, at 0 K. Heat that the spins carry is left out, and so is their scattering of phonons. That scattering would lower the lattice's part, above all where the spins are disordered. In our test at 300 K, MnF₂, MnO and MnTe, and NiO and Fe₂O₃ with a U, came out at 0.7 to 1.4 times their measured conductivities, but Cr₂O₃ at 3.4 times.", "The strongest bonds set the cubic forces' share, which says little of a loosely held atom.", "The carriers' medians are weighted by the heat that each mode carries, and that of the free path needn't be the product of the other two. These medians follow whichever modes still carry the heat, so more scattering can raise them.", "Branches are counted from the lowest at each wavevector.", "The phonons' mesh has 375 wavevectors, and a listed mode's share of the heat is that of all its equivalent wavevectors together. The modes nearest Γ also stand for the longer waves that the mesh misses, so their shares, and those of the lowest frequencies, depend on the mesh.", "Tunnelling between branches is in the conductivity, and is left out of the shares of the heat and of the medians.", "The grains' walls are taken to scatter every phonon. The values by axis within one grain have the bulk crystal's tunnelling.", "The heat capacity and the diffusivity too are the vibrations' alone.", "Wavevectors q are in the reciprocal axes of the conventional cell.", "The remaining notes are on the crystal's structure and ground state.", "The gap in r²SCAN is typically 20 to 30% too narrow, by our tests.", "r²SCAN can choose the wrong magnetic order, or give one to a crystal that really has none."], "caution": "Some of these results are doubtful; see the notes after them.", "values": {"conductivity_W_per_m_K": 1.9, "conductivity_by_axis_W_per_m_K": {"a": 1.9, "b": 1.9, "c": 2.1}, "isotopically_pure_conductivity_W_per_m_K": 1.9, "conductivity_in_100_nm_grains_W_per_m_K": 1.6, "conductivity_by_axis_within_one_100_nm_grain_W_per_m_K": {"a": 1.6, "b": 1.6, "c": 1.8}, "frequency_below_which_heat_is_carried_in_100_nm_grains_cm-1": {"50%": 56, "90%": 242}, "percent_of_heat_by_the_lowest_three_branches_in_100_nm_grains": 68, "lattice_thermal_diffusivity_mm2_per_s": 0.7, "isochoric_heat_capacity_MJ_per_m3_K": 2.78, "heat_carriers": {"median_free_path_nm": 19, "median_speed_km_per_s": 2.7, "median_lifetime_ps": 5.0, "percent_of_heat_capacity_that_carries_half_the_heat": 0.35}, "frequency_below_which_heat_is_carried_cm-1": {"50%": 45, "90%": 163}, "percent_of_heat_by_frequency_cm-1": {"0 to 50": 53, "50 to 100": 26, "100 to 150": 10, "150 to 200": 2, "200 to 250": 1, "250 to 300": 0, "300 to 350": 1, "350 to 400": 2, "over 400": 4}, "percent_of_heat_by_branch": {"1": 20, "2": 34, "3": 21, "4": 2, "5": 1, "6": 1, "7 to 57": 21}, "modes_that_carry_the_most_heat": [{"branch": 2, "at": "q = (1/5, 0, 0)", "equivalent_wavevectors": 6, "frequency_cm-1": 24, "speed_km_per_s": 3.0, "lifetime_ps": 38, "percent_of_heat": 11.8}, {"branch": 3, "at": "q = (1/5, 0, 0)", "equivalent_wavevectors": 6, "frequency_cm-1": 42, "speed_km_per_s": 5.2, "lifetime_ps": 5.5, "percent_of_heat": 5.2}, {"branch": 3, "at": "q = (0, 0, 1/5)", "equivalent_wavevectors": 2, "frequency_cm-1": 40, "speed_km_per_s": 5.5, "lifetime_ps": 14, "percent_of_heat": 4.8}, {"branch": 3, "at": "q = (0, 1/5, 1/5)", "equivalent_wavevectors": 6, "frequency_cm-1": 58, "speed_km_per_s": 5.1, "lifetime_ps": 5.0, "percent_of_heat": 3.9}, {"branch": 3, "at": "q = (1/5, 0, 1/5)", "equivalent_wavevectors": 6, "frequency_cm-1": 56, "speed_km_per_s": 4.8, "lifetime_ps": 5.0, "percent_of_heat": 3.5}, {"branch": 2, "at": "q = (0, 0, 1/5)", "equivalent_wavevectors": 2, "frequency_cm-1": 21, "speed_km_per_s": 2.9, "lifetime_ps": 33, "percent_of_heat": 3.2}, {"branch": 1, "at": "q = (0, 0, 1/5)", "equivalent_wavevectors": 2, "frequency_cm-1": 21, "speed_km_per_s": 2.9, "lifetime_ps": 33, "percent_of_heat": 3.2}, {"branch": 1, "at": "q = (1/5, 0, 1/5)", "equivalent_wavevectors": 6, "frequency_cm-1": 31, "speed_km_per_s": 2.8, "lifetime_ps": 13, "percent_of_heat": 3.0}], "heat_capacity_weighted_anharmonic_linewidth_percent_of_frequency": 6.9, "cubic_forces_at_classical_thermal_displacements_percent_of_harmonic": 22, "four_phonon_percent_of_heat_carrying_phonons_scattering": 13, "tunnelling_percent_of_conductivity": 34}, "structure": {"cell": {"a": 9.884, "c": 9.473}, "sites": [["Gd", "18f", 0.0445, 0.2563, 0.6447], ["Mo", "3a", 0, 0, 0], ["O", "18f", 0.0342, 0.2243, 0.4014], ["O", "18f", 0.0392, 0.1812, 0.8895]], "relaxed_in": "r²SCAN", "starting_structure": "a guess, made by putting other elements into another crystal's structure, and relaxing or resizing it with learned potentials"}, "ground_state": {"method": "r²SCAN", "program": "dft", "energy_above_hull_meV_per_atom": 0, "magnetic_order": "antiferromagnetic"}, "notes_on_the_results": {"notes": ["The conductivity would be 10% higher without four-phonon scattering, and unchanged in the relaxation-time approximation.", "Our own correction for the longest sound waves, which phono3py's mesh samples poorly, gives 13% of the conductivity.", "Tunnelling isn't calculated again for the mean values without four-phonon scattering, with one isotope of each element and in grains, but is held at 0.66 W/(m K).", "By the fitted force constants, the lowest optical mode at Γ is 84 cm⁻¹, with 94% of its kinetic energy on Gd; and the lowest mode of the waves that double the cell, at q = (0, 1/2, 1), is 58 cm⁻¹, moving the atoms mostly perpendicular to c, with 87% of its kinetic energy on Gd and 13% on O.", "At 600 K its phonons are strongly damped. Heat then also shifts their frequencies, which is left out, and can change the value by a third or more.", "A separate calculation of its harmonic spectrum, by frozen waves, found no imaginary mode at its own wavevectors."]}, "run_times": {"this_property": ["Drawing of randomly displaced supercells: 2 s on 4 vCPUs (Intel Xeon).", "r²SCAN single point, 78 runs (spin-polarised): from 17 s (57 atoms, 4 k-points) to 87 s (95 atoms, 2×2×2 k-mesh) on 16 vCPUs (AMD EPYC), summing to 47 min.", "PBEsol+U single point (19 atoms, 54 k-points, spin-polarised): 21 s on 4 vCPUs (AMD EPYC).", "PBEsol+U single point (19 atoms, 160 k-points, spin-polarised): 23 s on 16 vCPUs (AMD EPYC).", "PBEsol+U relaxation (19 atoms, 54 k-points, spin-polarised, 6 steps): 31 s on 16 vCPUs (AMD EPYC).", "PBEsol+U single point with band energies, 2 runs (19 atoms, 160 k-points, spin-polarised): 42 s (bands at 52 k-points) and 50 s (bands at 63 k-points) on 16 vCPUs (AMD EPYC).", "PBEsol+U DFPT permittivity and Born charges with their ground state (19 atoms, 81 k-points, 200-point k-mesh for the field's response in a reduced basis, spin-polarised): 5.0 min on 32 vCPUs (AMD EPYC).", "phono3py and FourPhonon, phonon Boltzmann transport with three-phonon scattering and randomly sampled four-phonon processes, after a fit of force constants to given forces (19 atoms, 375 three-phonon q-points): 3.5 min on 16 vCPUs (Intel Xeon).", "Together these used 17 vCPU-hours."]}}